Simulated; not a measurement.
{"formula": "Ba8PdAu2P", "space_group": "P2/m", "property": "Bader charges", "method": {"name": "r²SCAN, with Bader's analysis of the density", "program": "our DFT code", "known_error": "In our tests on over 100 crystals, our DFT code's and VASP's mean charges of an element differed by 0.01 e in the median, and by about 0.3 e at most, in perchlorates, where our DFT code's match a calculation with all the electrons."}, "notes": ["Sites are numbered by element in the order of the structure's list, and are given only where an element's atoms differ by 0.05 e or more.", "A Bader charge is not an oxidation state: in a salt it's usually smaller, and in an alloy it also counts how the atoms share the space.", "Our own script averages the atoms' charges, and gives any maximum of the density on a bond between two like atoms of a non-metal or metalloid to those atoms.", "Electrons between the atoms, as in an electride, count as an atom's unless the density has a maximum there.", "The values leave out spin–orbit coupling."], "values": {"mean_charges_e": {"Ba": 0.93, "Pd": -1.84, "Au": -1.82, "P": -1.98}, "charges_of_unlike_sites_e": {"Ba1": 0.89, "Ba2": 0.96, "Ba3": 0.94}, "mean_basin_volumes_Å3": {"Ba": 44.9, "Pd": 50.7, "Au": 57.5, "P": 46.0}}, "structure": {"cell": {"a": 7.69, "b": 9.477, "c": 7.836, "beta": 90.41}, "sites": [["Ba", "2m", 0.2773, 0, 0.3129], ["Ba", "2n", 0.2698, 0.5, 0.3067], ["Ba", "4o", 0.2094, 0.2491, 0.8203], ["Pd", "1a", 0, 0, 0], ["Au", "2l", 0.5, 0.2527, 0.5], ["P", "1b", 0, 0.5, 0]], "relaxed_in": "r²SCAN", "starting_structure": "a calculated one from the Alexandria database"}, "ground_state": {"method": "r²SCAN", "program": "our DFT code", "energy_above_hull_meV_per_atom": 26, "magnetic_order": "none"}, "run_times": {"this_property": ["Our DFT code, r²SCAN single point with Bader charges (12 atoms, 160 k-points): 24 s on 16 vCPUs (AMD EPYC)."]}}